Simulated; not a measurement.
{"material": "amorphous SiO₂/largely crystalline HfO₂ with an oxide layer of 50% Ba and 50% Tl, at 10.9×10¹⁴ cations/cm²", "family": "thinner and thicker dipole layers between amorphous silica and largely crystalline hafnia", "design": {"dopant": "Tl", "codopant": "Ba", "share": 50, "cations": 12}, "added_cations_1e14_per_cm2": {"Ba": 5.44, "Tl": 5.44}, "method": "Learned potentials made this structure. NEP89 quenched the two films, and PET-MAD relaxed them, and then, with every mass set to 25 u, melted the middle of the stack at 5000 K, held it at 3200 K for 4.5 ps, cooled it to 1400 K in 9 ps and then to 100 K, and relaxed it. r²SCAN at 500 eV (PAW, Γ point, dipole correction) then relaxed it for up to 12 steps, towards 0.12 eV/Å. Atoms tagged 0 stayed where the potentials put them, and those tagged 2 moved as one body. The undoped stacks' and crystalline oxides' values were calculated beforehand in the DFT code, with the same PAW files. A threshold shift is the vacuum step of a blank, which is the same stack with a layer of HfO₂, less this stack's. The blank's layer has as many cations as this one. What HSE06 adds to the blank is taken from a blank with eight. No cell was tested for whether bonds still join the silica to the hafnia.", "check_against_measurements": "At this dose the method failed its check. With La, Al and Y, mean shifts from the blank were 0.37 V off, where predicting no shift gives 0.29, though the three came out in the measured order. From the stack with no layer, which wasn't the check's zero, they were 0.20 V off. The measured values were interpolated or scaled from other doses, and the other elements and quantities are unchecked at this one. No measured shift was compared for Ba. No measured shift was compared for Tl.", "limits": "There is no silicon channel, gate metal or fixed charge, and the layer was put at the interface by hand. The potentials have no explicit long-range electrostatics. PET-MAD's energies favour large dipoles more than r²SCAN's do, so it probably exaggerates differences between layers. The slab's free faces can set its gap. The melt's height is fixed by an assumed volume for each oxide, which the added thickness mostly repeats.", "note": "This is one small glass. Its step scatters from glass to glass by 0.6 to 1.2 V, depending on the layer, so only the mean of many is a prediction. A state's shares are as the DFT code divides it among the atoms, and another division would give other shares.", "zero_of_the_shifts": "The blank only adds HfO₂ to HfO₂, which should shift nothing, yet its vacuum step lies 0.41 ± 0.05 V from that of the stack with no layer, for an unknown cause. So the zero of these shifts is unsure by about that much, and those from the blank were mostly more negative than the measured ones.", "threshold_shift_of_all_cells_V": {"mean": -1.543, "standard_error": 0.081, "cells": 124, "mean_from_the_stack_with_no_layer": -1.138}, "r2SCAN": {"vacuum_step_hafnia_less_silica_eV": -1.058, "slab_gap_eV": 3.139, "highest_filled_state_shares": {"Si": 0.0, "O": 0.57, "Hf": 0.02, "Tl": 0.38, "Ba": 0.03}, "lowest_empty_state_shares": {"Si": 0.01, "O": 0.26, "Hf": 0.02, "Tl": 0.59, "Ba": 0.13}, "threshold_shift_V": -0.445, "largest_force_left_eV_per_angstrom": 0.085, "dopants": {"Ba": {"effective_coordination_number": 4.53, "oxygen_bond_angstrom": 2.649, "share_of_its_oxygens_on_Si": 0.45, "share_of_its_oxygens_on_Hf": 0.5}, "Tl": {"effective_coordination_number": 2.19, "oxygen_bond_angstrom": 2.356, "share_of_its_oxygens_on_Si": 0.31, "share_of_its_oxygens_on_Hf": 0.62}}, "Si_O_Si_bridges": 43, "oxygens_on_one_Si": 9, "O_O_bonds": 0}, "structure_from_the_learned_potentials": {"cell_angstrom": [10.5, 10.5, 31.0], "elements": "Si O O Si O O Si O O O O O O O O O O O Si Si O Si O O O O Si Si O O Si O O Si Si O Si O Si Si O O O O Si Si O O O O O O O Si Si O O O Si Si Si O O Si O O O Si O O O Si O O O O Hf O O O O Hf O O O O Hf O O O O O O Hf O Hf O O Hf O O O O Hf Hf Hf Hf Hf O Hf Hf Hf Hf O Hf Hf Hf O Hf O O O O Hf O Hf O O O O O O O O O O Hf O O Hf O Hf O O Tl Ba O O Tl O Ba Ba O O O Ba Ba Tl Tl Tl Ba O O O Tl", "tags": "001001101000110110010000100110111011001001111000011011011100100101110101111211211112112222121222212212221121211121221122111221112212122211222112111111111111111111111", "positions_angstrom": [[9.808, 4.388, 6.111], [6.827, 3.411, 7.904], [5.459, 6.546, 15.026], [0.954, 9.727, 6.558], [6.502, 7.398, 5.562], [5.007, 6.793, 9.937], [2.997, 4.478, 9.233], [2.878, 5.903, 8.466], [8.476, 7.586, 9.899], [0.759, 0.532, 5.572], [5.803, 4.938, 6.114], [9.678, 7.114, 7.566], [7.802, 4.07, 15.579], [10.18, 2.157, 14.351], [9.866, 4.404, 7.725], [2.991, 8.27, 9.356], [5.497, 3.929, 14.189], [4.779, 7.23, 7.399], [6.358, 0.833, 6.546], [9.896, 1.568, 10.685], [8.28, 4.0, 5.716], [10.03, 7.358, 6.003], [0.396, 3.266, 5.618], [7.738, 0.859, 7.445], [6.174, 4.417, 10.297], [0.888, 8.255, 5.877], [6.811, 3.658, 6.308], [9.798, 7.047, 10.717], [2.39, 9.727, 11.338], [4.859, 0.7, 7.262], [10.412, 4.232, 9.246], [2.467, 7.09, 11.76], [7.604, 2.417, 13.597], [3.263, 0.778, 7.696], [5.845, 3.219, 9.187], [3.566, 4.899, 10.909], [3.914, 7.117, 8.742], [10.159, 9.804, 7.58], [8.927, 1.376, 13.695], [6.037, 6.415, 6.757], [4.265, 3.652, 8.723], [5.661, 5.942, 12.401], [5.974, 1.816, 9.842], [1.534, 3.854, 9.287], [2.543, 5.541, 12.231], [0.844, 1.93, 6.423], [7.196, 6.24, 7.916], [6.655, 10.052, 5.565], [10.175, 5.834, 5.436], [0.99, 1.348, 10.813], [9.666, 3.093, 10.135], [2.39, 1.992, 6.986], [0.511, 8.093, 10.378], [2.519, 0.784, 10.804], [7.415, 8.677, 5.959], [9.374, 6.978, 12.229], [9.209, 1.244, 12.08], [3.127, 0.85, 9.302], [9.21, 0.554, 8.092], [8.287, 7.394, 8.334], [6.771, 3.08, 14.868], [6.299, 2.237, 5.701], [8.869, 8.301, 5.315], [2.068, 8.291, 10.707], [10.222, 1.77, 7.622], [3.462, 5.38, 13.568], [8.547, 10.462, 14.354], [5.233, 5.535, 10.902], [7.6, 8.695, 7.602], [9.156, 0.526, 9.687], [2.43, 9.941, 7.226], [5.074, 5.486, 13.928], [8.961, 7.073, 15.155], [4.319, 5.711, 20.034], [4.838, 8.455, 20.435], [6.234, 9.094, 25.674], [6.192, 4.396, 20.115], [6.192, 2.968, 21.816], [2.736, 9.097, 25.676], [9.734, 2.795, 21.666], [7.669, 8.516, 20.447], [9.543, 9.697, 20.133], [8.0, 0.572, 19.962], [4.481, 6.691, 23.671], [6.241, 5.934, 21.86], [6.307, 10.009, 18.006], [4.479, 2.693, 25.248], [9.732, 6.655, 25.632], [0.983, 9.416, 23.862], [2.733, 3.842, 25.685], [1.009, 2.925, 19.891], [6.23, 1.4, 25.618], [0.926, 5.524, 20.036], [2.733, 0.031, 24.142], [0.975, 1.446, 23.663], [6.235, 0.032, 24.146], [4.479, 1.441, 23.662], [2.512, 7.993, 21.378], [9.734, 0.035, 24.148], [9.734, 9.099, 25.68], [9.708, 5.539, 22.039], [4.484, 9.414, 23.857], [7.983, 1.444, 23.666], [4.484, 7.947, 25.252], [0.987, 1.609, 21.515], [7.913, 1.825, 21.575], [0.98, 2.693, 25.253], [2.65, 4.23, 20.17], [6.228, 3.842, 25.675], [0.963, 6.709, 21.602], [8.146, 6.87, 21.499], [9.749, 4.166, 20.079], [7.986, 7.948, 25.253], [8.093, 5.666, 19.956], [6.231, 5.282, 24.151], [2.732, 5.283, 24.158], [4.322, 6.888, 21.573], [4.472, 3.166, 19.983], [0.984, 7.95, 25.257], [9.731, 1.403, 25.623], [5.972, 4.63, 18.183], [2.69, 2.804, 21.753], [1.037, 0.045, 20.132], [9.733, 5.285, 24.159], [7.986, 6.694, 23.67], [2.942, 9.606, 20.21], [9.694, 0.281, 21.99], [6.227, 0.357, 21.942], [7.984, 4.168, 23.865], [7.987, 9.416, 23.86], [2.722, 5.507, 22.027], [2.733, 6.654, 25.629], [2.734, 8.979, 18.37], [2.729, 1.4, 25.613], [0.982, 4.169, 23.87], [6.236, 6.652, 25.623], [6.224, 9.899, 19.931], [2.786, 0.293, 22.033], [4.478, 4.165, 23.86], [7.981, 2.696, 25.252], [9.73, 3.844, 25.685], [4.475, 1.789, 21.571], [3.398, 1.577, 11.864], [0.979, 6.696, 23.675], [5.043, 10.311, 16.13], [8.28, 1.629, 17.498], [9.743, 9.731, 18.194], [4.417, 0.514, 19.957], [10.426, 8.719, 15.542], [10.001, 7.973, 21.143], [7.49, 8.241, 13.538], [2.148, 2.477, 13.827], [9.67, 4.069, 18.107], [10.214, 5.618, 10.046], [1.295, 4.627, 12.441], [9.438, 4.858, 13.67], [4.02, 6.724, 17.639], [0.946, 4.192, 16.742], [4.318, 2.794, 17.524], [1.344, 0.248, 17.5], [7.963, 5.968, 17.23], [2.714, 4.571, 18.165], [7.86, 3.145, 19.934], [6.254, 1.914, 15.832], [5.812, 0.709, 11.765]]}, "structure_after_r2SCAN": {"cell_angstrom": [10.5, 10.5, 31.0], "elements": "Si O O Si O O Si O O O O O O O O O O O Si Si O Si O O O O Si Si O O Si O O Si Si O Si O Si Si O O O O Si Si O O O O O O O Si Si O O O Si Si Si O O Si O O O Si O O O Si O O O O Hf O O O O Hf O O O O Hf O O O O O O Hf O Hf O O Hf O O O O Hf Hf Hf Hf Hf O Hf Hf Hf Hf O Hf Hf Hf O Hf O O O O Hf O Hf O O O O O O O O O O Hf O O Hf O Hf O O Tl Ba O O Tl O Ba Ba O O O Ba Ba Tl Tl Tl Ba O O O Tl", "tags": "001001101000110110010000100110111011001001111000011011011100100101110101111211211112112222121222212212221121211121221122111221112212122211222112111111111111111111111", "positions_angstrom": [[9.808, 4.388, 6.111], [6.827, 3.411, 7.904], [5.668, 6.769, 14.883], [0.954, 9.727, 6.558], [6.502, 7.398, 5.562], [5.031, 6.792, 9.902], [3.007, 4.487, 9.251], [2.878, 5.903, 8.466], [8.489, 7.592, 9.894], [0.759, 0.532, 5.572], [5.803, 4.938, 6.114], [9.678, 7.114, 7.566], [7.784, 4.287, 15.629], [10.252, 2.343, 14.225], [9.866, 4.404, 7.725], [3.027, 8.3, 9.344], [5.542, 4.099, 14.17], [4.779, 7.23, 7.399], [6.358, 0.833, 6.546], [9.865, 1.606, 10.672], [8.28, 4.0, 5.716], [10.03, 7.358, 6.003], [0.396, 3.266, 5.618], [7.738, 0.859, 7.445], [6.188, 4.402, 10.289], [0.888, 8.255, 5.877], [6.811, 3.658, 6.308], [9.838, 7.083, 10.693], [2.386, 9.778, 11.326], [4.859, 0.7, 7.262], [10.425, 4.257, 9.246], [2.487, 7.15, 11.718], [7.654, 2.572, 13.661], [3.263, 0.778, 7.696], [5.842, 3.213, 9.185], [3.596, 4.933, 10.914], [3.914, 7.117, 8.742], [10.159, 9.804, 7.58], [8.973, 1.534, 13.676], [6.037, 6.415, 6.757], [4.265, 3.652, 8.723], [5.748, 6.013, 12.33], [5.952, 1.804, 9.83], [1.543, 3.866, 9.295], [2.602, 5.629, 12.243], [0.844, 1.93, 6.423], [7.196, 6.24, 7.916], [6.655, 10.052, 5.565], [10.175, 5.834, 5.436], [0.952, 1.366, 10.791], [9.652, 3.123, 10.107], [2.39, 1.992, 6.986], [0.533, 8.134, 10.313], [2.488, 0.839, 10.802], [7.415, 8.677, 5.959], [9.448, 7.046, 12.213], [9.134, 1.33, 12.053], [3.11, 0.874, 9.299], [9.21, 0.554, 8.092], [8.287, 7.394, 8.334], [6.793, 3.269, 14.887], [6.299, 2.237, 5.701], [8.869, 8.301, 5.315], [2.081, 8.348, 10.675], [10.222, 1.77, 7.622], [3.556, 5.583, 13.557], [8.655, 10.611, 14.346], [5.268, 5.547, 10.875], [7.6, 8.695, 7.602], [9.142, 0.538, 9.684], [2.43, 9.941, 7.226], [5.176, 5.663, 13.878], [9.046, 7.384, 15.129], [4.063, 6.443, 20.134], [4.578, 9.192, 20.601], [5.979, 9.881, 25.769], [5.961, 5.142, 20.224], [5.949, 3.732, 21.901], [2.481, 9.884, 25.771], [9.488, 3.537, 21.72], [7.416, 9.276, 20.654], [9.29, 10.428, 20.262], [7.714, 1.291, 20.04], [4.226, 7.478, 23.766], [5.998, 6.657, 21.942], [6.004, 10.382, 18.119], [4.224, 3.48, 25.343], [9.477, 7.442, 25.728], [0.728, 10.203, 23.958], [2.478, 4.629, 25.78], [0.781, 3.641, 19.956], [5.975, 2.188, 25.714], [0.691, 6.24, 20.121], [2.478, 0.818, 24.237], [0.72, 2.233, 23.758], [5.98, 0.819, 24.241], [4.224, 2.228, 23.757], [2.254, 8.724, 21.495], [9.479, 0.822, 24.244], [9.479, 9.886, 25.775], [9.464, 6.281, 22.137], [4.229, 10.201, 23.952], [7.728, 2.232, 23.761], [4.229, 8.734, 25.347], [0.748, 2.358, 21.597], [7.656, 2.565, 21.654], [0.725, 3.48, 25.348], [2.417, 4.953, 20.247], [5.972, 4.629, 25.77], [0.714, 7.428, 21.691], [7.906, 7.586, 21.577], [9.515, 4.895, 20.135], [7.73, 8.735, 25.348], [7.862, 6.406, 20.008], [5.976, 6.069, 24.247], [2.476, 6.07, 24.253], [4.058, 7.615, 21.682], [4.252, 3.891, 20.049], [0.728, 8.737, 25.353], [9.476, 2.19, 25.718], [5.721, 5.406, 18.273], [2.454, 3.552, 21.828], [0.793, 0.776, 20.256], [9.478, 6.072, 24.254], [7.731, 7.481, 23.766], [2.689, 10.337, 20.336], [9.427, 1.036, 22.081], [5.968, 1.122, 22.046], [7.728, 4.955, 23.96], [7.732, 10.203, 23.955], [2.468, 6.242, 22.122], [2.478, 7.442, 25.724], [2.46, 9.62, 18.534], [2.474, 2.187, 25.708], [0.727, 4.956, 23.966], [5.981, 7.439, 25.718], [5.965, 10.587, 20.031], [2.553, 1.052, 22.13], [4.223, 4.952, 23.955], [7.726, 3.483, 25.348], [9.475, 4.632, 25.78], [4.24, 2.524, 21.649], [3.351, 1.665, 11.85], [0.724, 7.483, 23.77], [4.822, 10.824, 16.245], [8.181, 2.26, 17.641], [9.525, 10.497, 18.335], [4.183, 1.233, 20.032], [10.4, 9.12, 15.489], [9.764, 8.667, 21.16], [7.573, 8.409, 13.449], [2.219, 2.588, 13.913], [9.476, 4.718, 18.172], [10.248, 5.648, 10.035], [1.373, 4.705, 12.505], [9.527, 5.028, 13.765], [3.841, 7.45, 17.799], [0.831, 4.557, 16.861], [4.215, 3.606, 17.562], [1.124, 0.812, 17.532], [7.764, 6.423, 17.124], [2.505, 5.277, 18.237], [7.607, 3.878, 20.002], [6.253, 2.144, 15.882], [5.773, 0.798, 11.801]]}, "run_times": ["melt and quench of 2 cells with the learned potential PET-MAD, 64 runs (165 atoms): 3,746 to 5,618 s each on 4 vCPUs (AMD EPYC).", "r²SCAN relaxation, 124 runs (165 atoms): 135 to 843 s each on 16 vCPUs (AMD EPYC, Intel Xeon).", "HSE06 single point, 4 runs (165 atoms): 507 to 550 s each on 16 vCPUs (AMD EPYC)."]}